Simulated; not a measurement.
{"formula": "Bi3InMo2O12", "space_group": "C2/c", "property": "point defect", "of": {"defect": "In on Bi's site", "site": ["Bi", "4e", 0, 0.1601, 0.25]}, "method": {"name": "HSE06 supercell at one k-point, with the atoms held where r²SCAN left them after a search in PBEsol, and corrected for its size", "program": "VASP 6.6.1, with our DFT code for the band gap and the permittivities, and pydefect 0.10.1 for the correction"}, "notes": ["Each charge's spin was chosen at a k-point that splits degenerate levels, and in PBEsol unless another came close there, so a higher one may be the true one. Only the nearest neighbours are listed, so longer bonds may be left out.", "The remaining notes are on the crystal's structure and ground state.", "With spin–orbit coupling a gap in r²SCAN is usually too narrow, so it needn't be nearer the real one than the gap without."], "caution": "Some of these results are doubtful; see the notes after them.", "structure": {"cell": {"a": 17.058, "b": 11.62, "c": 5.37, "beta": 104.87}, "sites": [["Bi", "4e", 0, 0.1601, 0.25], ["Bi", "8f", 0.1563, 0.3822, 0.4352], ["In", "4e", 0, 0.5937, 0.25], ["Mo", "8f", 0.1683, 0.1276, 0.9274], ["O", "8f", 0.0516, 0.2921, 0.5255], ["O", "8f", 0.0854, 0.477, 0.0869], ["O", "8f", 0.0957, 0.0428, 0.7197], ["O", "8f", 0.1159, 0.2146, 0.118], ["O", "8f", 0.2163, 0.2126, 0.7381], ["O", "8f", 0.2466, 0.045, 0.1326]], "relaxed_in": "r²SCAN", "starting_structure": "a guess, made by putting other elements into another crystal's structure, and relaxing or resizing it with learned potentials"}, "values": {"host_band_gap_eV": 3.96, "stable_charges": null, "transition_levels": [{"charges": "+4/+3", "above_valence_band_eV": 0.39, "below_conduction_band_eV": 3.57}, {"charges": "+3/0", "above_valence_band_eV": null, "below_conduction_band_eV": null}, {"charges": "0/-1", "above_valence_band_eV": 3.09, "below_conduction_band_eV": 0.87}, {"charges": "-1/-2", "above_valence_band_eV": 3.36, "below_conduction_band_eV": 0.59}]}, "ground_state": {"method": "r²SCAN", "program": "our DFT code", "energy_above_hull_meV_per_atom": 0, "magnetic_order": "none"}, "notes_on_the_results": {"notes": ["Charges from +4 to −2 were calculated, in a supercell of 72 atoms whose images lie 10.6 Å apart. There, at one mean-value k-point, away from Γ, VASP relaxed 23 defect structures with PBEsol, and then, with r²SCAN, the best at each charge that the defect held. A relaxation stops, often at its first step in the second functional, once it is predicted to gain under 4 meV more in the first or 8 meV in the second, and that gain is counted. One that runs out of steps may have up to 50 meV left. The size correction (after Kumagai and Oba) uses a static permittivity of 21 to 27 by axis. Of two sites it is on the one that is lowest at a charge of −2, by 0.09 eV in PBEsol. Its other charges were started only there, and on another site its levels may differ.", "VASP then ran HSE06 on eight of the defect's structures and on the perfect cell, with the atoms held. Those are the states that were stable in r²SCAN or might become so, and the hybrid hasn't tested any other charge. The valence-band top is the perfect cell's highest level, moved by r²SCAN's step from its k-point to the true top, and the gap of 4.0 eV is HSE06's by our DFT code. These values leave out spin–orbit coupling, which narrows the ground state's gap by 0.15 eV.", "The study in r²SCAN has these doubts. The closed shell at a charge of +2 came out unstable beside a stable open one, from whose structure it wasn't started. So a lower form or spin of it may have been missed, and its energy and levels aren't settled. The hybrid ran only on its structures, so a level beside a charge of +2 isn't settled here either.", "As the Fermi level rises through the gap, the defect's charge seems to go from +4 to +3, then 0, then −1, then −2. (+4/+3) lies 0.39 eV above the valence-band top and 3.57 eV below the conduction-band bottom. (+3/0) isn't settled, and came out 0.65 eV above the valence-band top and 3.31 eV below the conduction-band bottom. It takes more than one electron at once (negative U), and there the charge +2 lies 0.19 eV higher and +1 lies 0.52 eV higher. (0/−1) lies 3.09 eV above the valence-band top and 0.87 eV below the conduction-band bottom. (−1/−2) lies 3.36 eV above the valence-band top and 0.59 eV below the conduction-band bottom.", "Counting from the valence-band top, the study from r²SCAN's energies, in the same gap, has (+4/+3) at 0.39 eV; (+3/0) at 0.56 eV; (0/−1) at 3.08 eV; (−1/−2) at 3.32 eV. Not all of that study's levels are settled.", "At a charge of −2, it has 4 O at 2.35 to 2.56 Å, where Bi had 4 O at 2.16 to 2.35 Å. At a charge of −1, with one unpaired electron and 55% of the atoms' spin on one In, it has 4 O at 2.19 to 2.37 Å, where Bi had 4 O at 2.16 to 2.35 Å. At a charge of 0, it has 7 O at 2.17 to 2.52 Å, where Bi had 4 O at 2.16 to 2.35 Å. At a charge of +3, with one unpaired electron and 90% of the atoms' spin on two O, it has 6 O at 2.21 to 2.29 Å, where Bi had 4 O at 2.16 to 2.35 Å (of which 2 O are now 2.75 to 2.83 Å away), and lies 0.8 Å off the site, and 2 O atoms have moved 0.8 to 1.0 Å off their sites, and two O have formed a bond of 1.34 Å. At a charge of +4, with two unpaired electrons and 88% of the atoms' spin on two O, it has 6 O at 2.17 to 2.29 Å, where Bi had 4 O at 2.16 to 2.35 Å (of which 2 O are now 2.77 to 2.82 Å away), and lies 0.9 Å off the site, and one O atom has moved 1.1 Å off its site, and two O have formed a bond of 1.25 Å.", "At a charge of +4, HSE06 leaves a force of 2.3 eV/Å, net of any in the perfect cell, on an atom, so that state might gain up to some tenths of an eV by relaxing.", "In the study in r²SCAN, the last hole at a charge of +4 is bound hardly more deeply, if at all, than one that traps itself in the perfect crystal, which gains 0.35 eV with its self-interaction avoided. So it may belong or pass to the host, and that charge may not be stable. In the study in r²SCAN, the last electron at a charge of −2 is bound hardly more deeply, if at all, than one that traps itself in the perfect crystal, which gains 0.58 eV with its self-interaction avoided. So it may belong or pass to the host, and that charge may not be stable. In such a compound of Bi and Mo, HSE06's gap may be too wide as well as too narrow, and the levels' depths err with it.", "The remaining notes are on the crystal's structure and ground state.", "The ground state's band edges weren't searched for again with spin–orbit coupling, so its gap with that may be too wide.", "Without spin–orbit coupling, a wide gap in r²SCAN of an oxide of Bi is typically within about 10% of the measured edge of absorption."], "on_the_method": {"known_error": "This sort of defect wasn't checked systematically, but donors' levels deeper than 0.1 eV were 0.3 eV from measured ones on average, and anion vacancies' 0.5 eV."}}, "run_times": {"this_property": ["Our DFT code, r²SCAN single point (36 atoms, 24 k-points): 15 s on 4 vCPUs (AMD EPYC).", "Our DFT code, r²SCAN single point (36 atoms, 105 k-points): 13 s on 16 vCPUs (AMD EPYC).", "Our DFT code, HSE06 single point with band energies (36 atoms, 12 k-points, bands at 4 k-points): 4.5 min on 16 vCPUs (Intel Xeon).", "Our DFT code, r²SCAN single point with band energies (36 atoms, 45 k-points, bands at 4 k-points): 21 s on 16 vCPUs (Intel Xeon).", "Our DFT code, r²SCAN DFPT Γ-point phonons, permittivity and Born charges with their ground state (36 atoms, 24 k-points, further k-points of its own for the field's response): 4.0 min on 16 vCPUs (Intel Xeon).", "pydefect, finite-size charge corrections, 40 runs: 2 to 4 s each on 4 vCPUs, summing to 93 s.", "Its runs, timed or not, include those on the perfect crystal, and the semilocal search for the defect's structures."]}}